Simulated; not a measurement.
{"formula": "BaMg2Sb2", "space_group": "P-3m1", "property": "point defect", "of": {"defect": "interstitial Mg"}, "method": {"name": "r²SCAN+rVV10 supercell at one k-point, searched from several starting structures in PBEsol, corrected for its size, and set against HSE06's band edges", "program": "VASP 6.6.1, with our DFT code for the band edges and the permittivity, and pydefect 0.10.1 for the correction"}, "notes": ["Charges from +2 to 0 were calculated, in a supercell of 50 atoms whose images lie 11.6 Å apart. There, at one mean-value k-point, away from Γ, VASP relaxed six defect structures with PBEsol, and then, with r²SCAN+rVV10, the best at each charge that the defect held. A relaxation stops, often at its first step in the second functional, once it is predicted to gain under 4 meV more in the first or 8 meV in the second, and that gain is counted. One that runs out of steps may have up to 50 meV left. The size correction (after Kumagai and Oba) uses a static permittivity of 13.7 to 15.5 by axis.", "Only its likeliest places were calculated, so a lower one may have been missed. Only the nearest neighbours are listed, so longer bonds may be left out.", "The remaining notes are on the crystal's structure and ground state.", "Without spin–orbit coupling, a narrow gap in r²SCAN+rVV10 of a compound of Sb, Te, Hg or Tl can be too wide as well as too narrow.", "With spin–orbit coupling a gap in r²SCAN+rVV10 is usually too narrow, so it needn't be nearer the real one than the gap without."], "caution": "Some of these results are doubtful; see the notes after them.", "values": {"host_band_gap_eV": 1.36, "stable_charges": [2, 1, 0], "further_charges_may_be_stable": true, "transition_levels": [{"charges": "+2/+1", "above_valence_band_eV": 1.27, "below_conduction_band_eV": 0.09, "kind": "shallow donor"}, {"charges": "+1/0", "above_valence_band_eV": 1.34, "below_conduction_band_eV": 0.02, "kind": "shallow donor"}], "formation_energy_with_fermi_level_at_valence_band_top_eV": {"+2": -0.78, "+1": 0.49, "0": 1.84}, "formation_energy_with_fermi_level_in_mid_gap_eV": 0.59, "growth_for_these_energies": {"favours_the_defect": "most", "chemical_potentials_from_elements_at_0_K_eV": {"Mg": 0.0}, "in_equilibrium_with": ["elemental Mg"]}, "opposite_growth": {"chemical_potentials_from_elements_at_0_K_eV": {"Mg": -1.04}, "in_equilibrium_with": ["solid BaSb₂ from the Materials Project"], "adds_to_formation_energy_eV": 1.04}}, "structure": {"cell": {"a": 4.773, "c": 8.145}, "sites": [["Ba", "1a", 0, 0, 0], ["Mg", "2d", "1/3", "2/3", 0.3764], ["Sb", "2d", "1/3", "2/3", 0.7316]], "relaxed_in": "r²SCAN+rVV10", "starting_structure": "a measured one from the Crystallography Open Database"}, "ground_state": {"method": "r²SCAN+rVV10", "program": "our DFT code", "energy_above_hull_meV_per_atom": 0, "magnetic_order": "none"}, "notes_on_the_results": {"notes": ["Aligned by the mean electrostatic potential, HSE06's valence-band top lies 0.17 eV below r²SCAN+rVV10's, and its conduction-band bottom 0.09 eV above r²SCAN+rVV10's, whose gap is 1.10 eV with the supercell's settings. These values leave out spin–orbit coupling, which narrows the ground state's gap by 0.21 eV. Unless it is said below, a deep level stays put while those edges move, so its depth changes by that edge's shift.", "The level (+2/+1) is shallow: no deeper state of its electron was found by a search that began in PBEsol, and a hydrogen-like model with a calculated band mass of 0.34 free-electron masses binds it by roughly 0.091 eV. The level (+1/0) is shallow: no deeper state of its electron was found by a search that began in PBEsol, and a hydrogen-like model with a calculated band mass of 0.34 free-electron masses binds it by roughly 0.023 eV.", "At a charge of +2, it has 6 Mg at 3.12 Å, 6 Sb at 3.19 to 3.25 Å and 2 Ba at 4.10 to 4.14 Å.", "No run was made at a negative charge, since the search stops where PBEsol shows no level of the defect's own for more electrons, so such a state isn't ruled out.", "With the Fermi level less than 0.39 eV above the valence-band top its energy is below zero, so it would form until it had pushed the Fermi level back.", "The remaining notes are on the crystal's structure and ground state.", "Learned potentials relaxed some other structures of this formula and put them higher, and DFT didn't calculate them, so one may still be lower."], "on_the_method": {"known_error": "This sort of defect wasn't checked systematically, but donors' levels deeper than 0.1 eV were 0.4 eV from measured ones on average, and anion vacancies' 0.6 eV; formation energies were 0.5 eV off for Schottky and Frenkel pairs, nearly all in halides, and a like calculation of neutral oxygen vacancies was 0.8 eV off."}}, "run_times": {"this_property": ["Our DFT code, r²SCAN single point, 2 runs (5 atoms): 6 s (75 k-points) and 9 s (288 k-points) on 4 vCPUs.", "Our DFT code, r²SCAN single point with band energies, 3 runs (5 atoms, 75 k-points): from 7 s (bands at 18 k-points) to 12 s (bands at 68 k-points) on 4 vCPUs (AMD EPYC), summing to 30 s.", "Our DFT code, HSE06 single point with band energies (5 atoms, 144 k-points, bands at 2 k-points): 50 s on 16 vCPUs (AMD EPYC).", "Our DFT code, r²SCAN single point with band energies (5 atoms, 144 k-points, bands at 4 k-points): 7 s on 4 vCPUs (AMD EPYC).", "Our DFT code, r²SCAN DFPT Γ-point phonons, permittivity and Born charges with their ground state (5 atoms, 144 k-points, 405-point k-mesh for the density and further k-points of its own for the field's response): 33 s on 16 vCPUs (AMD EPYC).", "pydefect, finite-size charge corrections, 5 runs: 2 to 3 s each on 4 vCPUs, summing to 11 s.", "Its runs, timed or not, include those on the perfect crystal, and any on an element, but not those behind its hull of competing phases."]}}